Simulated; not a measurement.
{"formula": "Cs2ReBr6", "space_group": "Fm-3m", "property": "orbital make-up of the electronic states", "method": {"name": "r²SCAN+rVV10, with Löwdin's projections of the states", "program": "our DFT code", "known_error": "In our tests on 61 crystals, our DFT code and VASP agreed within 0.05 eV on a centre and 1 point on a share nine times in ten, but another choice of orbitals often changes a share by 10 to 60% of itself, and typically moves a centre by 0.1 eV, or by 0.3 for an early metal's d and 0.7 for a metal's p."}, "notes": ["Our DFT code projects the states on free atoms' orbitals, made orthogonal by Löwdin's method, and our own script averages over energy, so counts and shares are approximate.", "A shell's centre is the mean energy of the middle 80% of its filled states, over all its element's atoms, and its marks are the means around their 10% and 90% points. Its count includes its share of the bonds, so a formally empty shell has one too.", "Energies are from the valence-band top, and states are counted down to −12 eV, or −17 for Cs 5p and Br 4p. A shell may have gaps between its marks, so its centre is a mean and needn't be a level. Weight in a distant band can pull a mark far out, and the centre too.", "The shares of the highest filled and the lowest empty state are means over any states that are degenerate with them. Those within 0.3 eV can differ, since a flatter band nearby can outweigh that state.", "The rest of the states lies in shells that aren't named, such as most elements' outer s, or in no orbital, as between the atoms. Most metals' empty p shells aren't projected on, so their neighbours' counts and shares take in part of that weight.", "The empty d shell of Cs isn't projected on, so the other atoms' shares take in part of that weight.", "These states are calculated without spin–orbit coupling, which would split Br 4p, Cs 5p and Re 5d.", "The remaining notes are on the crystal's structure and ground state.", "Without a U, the gap in r²SCAN+rVV10 of a compound with moments on an open d shell can be several times too narrow.", "The magnetic orders were compared without spin–orbit coupling, which is strong on Re, and can change which is lowest.", "r²SCAN+rVV10 can choose the wrong magnetic order, or give one to a crystal that really has none."], "structure": {"cell": {"a": 10.636}, "sites": [["Cs", "8c", 0.25, 0.25, 0.25], ["Re", "4a", 0, 0, 0], ["Br", "24e", 0.2373, 0, 0]], "relaxed_in": "r²SCAN+rVV10", "starting_structure": "a calculated one, made by putting other elements into a structure from the Materials Project or the Crystallography Open Database and relaxing it with the learned potential PET-OMat"}, "values": {"filled_shells": {"Cs 5p": {"electrons_per_atom": 6.0, "centre_eV": -7.1, "lower_mark_eV": -7.2, "upper_mark_eV": -6.8}, "Re 5d": {"electrons_per_atom": 5.1, "centre_eV": -2.77, "lower_mark_eV": -4.1, "upper_mark_eV": -0.2}, "Br 4p": {"electrons_per_atom": 5.4, "centre_eV": -2.16, "lower_mark_eV": -4.1, "upper_mark_eV": -0.8}}, "shares_within_0.3_eV_of_the_valence_band_top_percent": {"Re 5d": 50, "Br 4p": 47, "the rest": 3}, "shares_within_0.3_eV_of_the_conduction_band_bottom_percent": {"Re 5d": 77, "Br 4p": 19, "the rest": 4}, "shares_of_the_highest_filled_state_percent": {"Br 4p": 50, "Re 5d": 49, "the rest": 1}, "shares_of_the_lowest_empty_state_percent": {"Re 5d": 79, "Br 4p": 15, "the rest": 6}}, "ground_state": {"method": "r²SCAN+rVV10", "program": "our DFT code", "energy_above_hull_meV_per_atom": 0, "magnetic_order": "antiferromagnetic"}, "notes_on_the_results": {"notes": ["The highest energy at which Cs 5p holds most of the states is −7.01 eV, and the next band begins 1.75 eV above that."]}, "run_times": {"this_property": ["Our DFT code, r²SCAN+rVV10 single point with density of states (18 atoms, 48 k-points, 384-point k-mesh for the density of states, spin-polarised): 66 s on 16 vCPUs (Intel Xeon)."]}}